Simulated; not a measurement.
{"what": "One Br atom of 25 eV hits a monolayer of MoS₂, along the normal, as an ion from a plasma would", "aimed_at": "a point 0.1 Å from the highest Mo atom", "series": "Other records change one of the energy, the projectile, the angle, the aim and the surface.", "method": "Born–Oppenheimer dynamics on r²SCAN forces from plane-wave PAW DFT in VASP, at a cutoff of 400 eV, with the PAW files S_GW, Mo_sv_GW and Br_GW, the Γ point, Gaussian smearing of 0.08 eV and no dipole correction. Our script moved the atoms by velocity Verlet, with a varying time step. The slab was relaxed in r²SCAN, to forces of 0.01 eV/Å, and starts at rest, with no thermal or zero-point motion. The Br arrives as a neutral atom with 25 eV far from the surface, and stands for an ion that has been neutralised on its way in. It starts spin-polarised, and the total spin is free to change. Atoms over 7.1 Å to the side of the first contact have a weak friction, which takes up what would have spread sideways, unless the projectile has touched them or they're off their sites. Spin-polarised states are tried as atoms come loose. They're also tried every 70 steps while a bond is broken. From 136 fs on, up to 32 more trials come every four steps while a recoil of B, C, N, O, S, Se, Mo or W that has been torn from its bonds has no moment, or has come back with a high spin (when a lower one is tried), and up to 20 of them every ten steps while a bond is broken and there's no spin. A torn recoil counts as loose. If a trial's state is lower, and the atom or group that gains the moment is loose, that gets the difference back as motion, having been pulled back by too high a state. Otherwise the difference is lost. Whatever comes clear of the slab is taken out of the cell, and its energy is corrected for the rest of its way by calculating it and the slab apart. The run ends 60 fs after the last atom had 1 eV or was on its way out, or at a limit of time or steps. It goes on for up to 510 fs after the hardest collision while a halogen, or a projectile heavier than He, is driven in and most of the energy is potential, since it may then rebound. If a bond has changed, or the slab has gained or lost an atom, it's then relaxed with its back held, which is a sudden quench. Any fall to another spin state that VASP made by itself, between trials, counts in the total's error.", "surface": "The sheet has the bulk crystal's lattice, and hangs free. For this impact it was repeated sideways, to 2.25 times the area. The cell is Mo₃₆S₇₂, over 314 Å², and 3.1 Å thick.", "known_errors": "This is one trajectory, and no yield or mean. The first collision changes smoothly with the aim and the energy, but what leaves and what damage stays can change wholly with a shift of a few tenths of an Å, as a real surface's vibrations would bring. The surface is undamaged, where one under a plasma is soon disordered. The electrons stay in their ground state, so an ion's neutralisation energy and any heating of the electrons are left out. Along the part of its path that lies no more than 1 Å outside the slab, Lindhard and Scharff's formula puts the projectile's loss to them at 0.6 eV (2% of its energy), which is only a rough guide for so slow an atom. The usual cells' sizes and frictions were tested with the learned potential NEP89 and a ZBL repulsion, on 780 impacts of Ar at 25 to 75 eV on 13 surfaces, against cells of about 800 to 1,500 atoms, which for the amorphous ones were wider but no deeper. The projectile's fate was the same in 97%, and the energy that it kept differed by a mean 0.4% of the impact's. Where either cell lost an atom off its top, both lost as many in about 70%. The counts of broken bonds differed by 28% of their mean. The sheet has no substrate, which would stiffen it, and could catch or send back what passes through. This sort of impact hasn't been checked against measurements.", "doubts": ["Some of these results are doubtful; see the notes after them."], "depths": "Depths count down from the host's top, which is the highest atom of its own elements in the slab at rest, outside any loose molecule, and are negative above that. Bonds are judged by distance.", "first_atoms_near_the_line_of_flight_in_r²SCAN": [{"atom": "S", "depth_Å": 0.0, "off_the_line_by_Å": 1.77, "bonded_to": "3 Mo", "its_shortest_bond_Å": 2.4, "Bader_charge_e": -0.65}, {"atom": "S", "depth_Å": 0.0, "off_the_line_by_Å": 1.8, "bonded_to": "3 Mo", "its_shortest_bond_Å": 2.4, "Bader_charge_e": -0.65}, {"atom": "S", "depth_Å": 0.0, "off_the_line_by_Å": 1.93, "bonded_to": "3 Mo", "its_shortest_bond_Å": 2.4, "Bader_charge_e": -0.65}, {"atom": "Mo", "depth_Å": 1.56, "off_the_line_by_Å": 0.1, "bonded_to": "6 S", "its_shortest_bond_Å": 2.4, "Bader_charge_e": 1.29}], "outcome_in_r²SCAN": "The Br is reflected as SBr, with 1 S from the slab. Nothing else leaves within 702 fs. Once relaxed, the slab's remaining atoms are within 0.1 Å of their places, and no bond between them is broken or new.", "the_trajectory_in_r²SCAN": {"fs": 702, "steps": 219, "the_projectile's_greatest_depth_Å": -0.07, "its_closest_approaches_Å": {"Mo": 1.87, "S": 1.92}, "falls_to_a_lower_electronic_state": ["0.05 eV at 434 fs, of which 0.05 went back into motion"], "what_came_clear": [{"what": "SBr", "through": "the top", "clear_after_fs": 484, "from_depths_Å": [0.0], "kinetic_energy_far_away_eV": 0.4, "degrees_from_the_normal": 21, "cost_of_the_rest_of_its_way_when_taken_out_eV": 0.06, "kinetic_energy_of_spinning_and_vibrating_then_eV": 0.65}], "greatest_kinetic_energy_of_one_of_the_slab's_atoms_eV": {"S": {"in_the_trajectory": 2.62, "from_a_head-on_collision_of_two_free_atoms": 20.44}, "Mo": {"in_the_trajectory": 6.53, "from_a_head-on_collision_of_two_free_atoms": 24.79}}, "where_the_energy_is_at_the_end_eV": {"the_motion_of_all_that_left": 1.04, "the_motion_of_all_that_stayed": 5.73, "potential_energy": 13.38, "taken_up_by_friction": 4.41, "lost_in_changes_of_electronic_state": 0.04, "lost_by_the_total's_error": 0.39}, "some_steps": {"columns": ["fs", "the projectile's depth, Å", "its kinetic energy, eV", "its nearest atom, Å", "the slab's kinetic energy, eV", "the potential energy, eV"], "rows": [[1.2, -3.46, 25.22, "S 3.89", 0.0, -0.22], [9.2, -2.83, 25.28, "S 3.34", 0.0, -0.28], [17.3, -2.2, 24.79, "S 2.82", 0.0, 0.21], [25.6, -1.57, 22.24, "S 2.37", 0.07, 2.69], [34.7, -0.95, 15.9, "S 2.05", 1.07, 8.04], [48.5, -0.25, 5.03, "Mo 1.91", 5.65, 14.35], [51.0, -0.17, 2.85, "Mo 1.87", 6.6, 15.61], [88.8, -0.26, 0.56, "S 2.81", 9.89, 14.46], [172.5, -1.01, 0.72, "S 2.50", 7.79, 16.25], [252.4, -2.22, 1.09, "S 3.01", 6.2, 17.09], [378.3, -3.91, 0.44, "S 2.59", 6.66, 16.18], [460.4, -4.38, 0.25, "S 2.43", 6.26, 15.98], [501.4, null, null, null, 6.76, 14.2], [668.3, null, null, null, 9.3, 10.12]]}}, "the_hardest_collision": {"about": "The step with the greatest force on the projectile, before anything had left. Its potential energy counts from the slab at rest and the projectile far away, and is a single point in each method on r²SCAN's structures.", "fs": 51.0, "depth_Å": -0.17, "nearest_atom": "Mo", "distance_Å": 1.87, "r²SCAN_force_eV_per_Å": 28.9, "the_projectile's_kinetic_energy_eV": 2.85, "potential_energy_eV": {"r²SCAN": 15.57, "r²SCAN+rVV10": 15.34, "PBEsol": 13.91, "RPBE": 16.05}, "the_methods'_spread": "2.14 eV, which is 9% of the impact's energy"}, "afterwards": {"about": "The slab was relaxed in r²SCAN to forces of 0.04 eV/Å, which can leave a few tenths of an eV of strain. The lasting energy is that of this slab, and of each atom or group that was taken out, relaxed and at rest, over the untouched slab's and the free projectile's. The other methods' are single points on r²SCAN's structures. One k-point couples the damage to its periodic images, so each method's value includes +0.01 eV, by which a shifted 2×2 mesh changes r²SCAN's on the same structures. Places are given less the layer's own drift and ripples.", "lasting_energy_eV (negative is downhill)": {"r²SCAN": 3.0, "r²SCAN+rVV10": 3.21, "PBEsol": 3.06, "RPBE": 2.34}, "methods_on_its_sign": "they agree", "starting_places_with_no_like_atom_within_1_Å": "1 S"}, "starting_structure": {"about": "36 atoms at and beneath the first contact, relaxed in r²SCAN. All places are in Cartesian Å, with x and y from the aim, and z from the host's top. The line of flight crosses x = y = 0 at z = -1.56.", "cell": [[-19.039, 0.0, 0.0], [-9.52, -16.488, 0.0], [0.0, 0.0, 17.1]], "r²SCAN_gap_on_these_k-points_eV": 1.78, "atoms": ["S 1.49 -0.95 0.00", "S -0.09 1.80 0.00", "S -1.68 -0.95 0.00", "S 3.08 1.80 0.00", "S -0.09 -3.70 0.00", "S -3.27 1.80 0.00", "S 4.67 -0.95 0.00", "S 1.49 4.55 0.00", "S 3.08 -3.70 0.00", "S -1.68 4.55 0.00", "S -3.27 -3.70 0.00", "S -4.85 -0.95 0.00", "Mo -0.09 -0.03 -1.56", "Mo 3.08 -0.03 -1.56", "Mo 1.49 2.71 -1.56", "Mo 1.49 -2.78 -1.56", "Mo -1.68 2.71 -1.56", "Mo -1.68 -2.78 -1.56", "Mo -3.27 -0.03 -1.56", "Mo 4.67 2.71 -1.56", "Mo 4.67 -2.78 -1.56", "Mo -0.09 5.46 -1.56", "Mo -0.09 -5.53 -1.56", "Mo -4.85 2.71 -1.56", "S 1.49 -0.95 -3.11", "S -0.09 1.80 -3.11", "S -1.68 -0.95 -3.11", "S 3.08 1.80 -3.11", "S -0.09 -3.70 -3.11", "S -3.27 1.80 -3.11", "S 4.67 -0.95 -3.11", "S 1.49 4.55 -3.11", "S 3.08 -3.70 -3.11", "S -1.68 4.55 -3.11", "S -3.27 -3.70 -3.11", "S -4.85 -0.95 -3.11"]}, "notes_on_the_results": {"doubts": ["The run reached its limit of time at 702 fs, so more might yet have happened."]}, "run_times": ["r²SCAN relaxation in VASP (108 atoms): 1,553 s on 32 vCPUs (AMD EPYC).", "single points of a free atom or molecule in VASP, in several spin states (r²SCAN), 2 runs (1 to 2 atoms): 69 to 205 s each on 16 vCPUs (AMD EPYC).", "a leg of a r²SCAN trajectory in VASP, 14 runs (109 atoms): 729 to 10,421 s each on 32 vCPUs (AMD EPYC, Intel Xeon).", "single points in VASP (r²SCAN, r²SCAN+rVV10, PBEsol, RPBE), 3 runs (107 to 109 atoms): 683 to 1,429 s each on 32 vCPUs (AMD EPYC, Intel Xeon).", "single points of a free atom or molecule in VASP, in several spin states (r²SCAN, r²SCAN+rVV10, PBEsol, RPBE), 2 runs (1 to 2 atoms): 70 to 140 s each on 16 vCPUs (AMD EPYC, Intel Xeon).", "r²SCAN relaxation in VASP, after an impact (107 atoms): 2,673 s on 32 vCPUs (Intel Xeon).", "r²SCAN relaxation in VASP, after an impact (2 atoms): 225 s on 4 vCPUs (AMD EPYC).", "single point in VASP (r²SCAN), 2 runs (107 to 108 atoms): 846 to 1,267 s each on 32 vCPUs (AMD EPYC, Intel Xeon).", "r²SCAN single point in VASP, with Bader's charges by critic2 (108 atoms): 309 s on 32 vCPUs (AMD EPYC)."]}